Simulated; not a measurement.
{"formula": "La6Y5Sc", "space_group": "Immm", "property": "Bader charges", "method": {"name": "r²SCAN, with Bader's analysis of the density", "program": "our DFT code", "known_error": "In our tests on over 100 crystals, our DFT code's and VASP's mean charges of an element differed by 0.01 e in the median, and by about 0.3 e at most, in perchlorates, where our DFT code's match a calculation with all the electrons."}, "notes": ["Sites are numbered by element in the order of the structure's list, and are given only where an element's atoms differ by 0.05 e or more.", "A Bader charge is not an oxidation state: in a salt it's usually smaller, and in an alloy it also counts how the atoms share the space.", "Our own script averages the atoms' charges, and gives any maximum of the density on a bond between two like atoms of a non-metal or metalloid to those atoms.", "Electrons between the atoms, as in an electride, count as an atom's unless the density has a maximum there."], "values": {"mean_charges_e": {"La": 0.07, "Y": -0.01, "Sc": -0.37}, "charges_of_unlike_sites_e": {"Y1": 0.0, "Y2": 0.05, "Y3": -0.08}, "mean_basin_volumes_Å3": {"La": 35.7, "Y": 33.5, "Sc": 32.3}}, "structure": {"cell": {"a": 5.363, "b": 9.597, "c": 16.081}, "sites": [["La", "4g", 0, 0.2582, 0], ["La", "8l", 0, 0.2455, 0.3357], ["Y", "2b", 0, 0.5, 0.5], ["Y", "4i", 0, 0, 0.1645], ["Y", "4j", 0.5, 0, 0.3323], ["Sc", "2c", 0.5, 0.5, 0]], "relaxed_in": "r²SCAN", "starting_structure": "a calculated one from the Alexandria database"}, "ground_state": {"method": "r²SCAN", "program": "our DFT code", "energy_above_hull_meV_per_atom": 58, "magnetic_order": "none"}, "run_times": {"this_property": ["Our DFT code, r²SCAN single point with Bader charges (12 atoms, 240 k-points): 18 s on 16 vCPUs (AMD EPYC)."]}}